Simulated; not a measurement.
{"formula": "AgInO2", "space_group": "R-3m", "property": "Bader charges", "method": {"name": "r²SCAN, with Bader's analysis of the density", "program": "our DFT code", "known_error": "In our tests on over 100 crystals, our DFT code's and VASP's mean charges of an element differed by 0.01 e in the median, and by about 0.3 e at most, in perchlorates, where our DFT code's match a calculation with all the electrons."}, "notes": ["A Bader charge is not an oxidation state: in a salt it's usually smaller, and in an alloy it also counts how the atoms share the space.", "Our own script averages the atoms' charges, and gives any maximum of the density on a bond between two like atoms of a non-metal or metalloid to those atoms.", "The remaining notes are on the crystal's structure and ground state.", "r²SCAN puts Cu's and Ag's filled d levels too high, so such a compound's gap is typically 0.8 to 1.5 eV too narrow, and can close."], "values": {"mean_charges_e": {"Ag": 0.51, "In": 1.95, "O": -1.23}, "mean_basin_volumes_Å3": {"Ag": 21.3, "In": 11.7, "O": 13.0}}, "structure": {"cell": {"a": 3.284, "c": 18.951}, "sites": [["Ag", "3a", 0, 0, 0], ["In", "3b", 0, 0, 0.5], ["O", "6c", 0, 0, 0.11]], "relaxed_in": "r²SCAN", "starting_structure": "a measured one from the Crystallography Open Database"}, "ground_state": {"method": "r²SCAN", "program": "our DFT code", "energy_above_hull_meV_per_atom": 0, "magnetic_order": "none"}, "run_times": {"this_property": ["Our DFT code, r²SCAN single point with Bader charges (4 atoms, 722 k-points): 4 s on 4 vCPUs (AMD EPYC)."]}}